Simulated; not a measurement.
{"material": "amorphous Si₆₅H₂₂N₇C₆ at 2.010 g/cm³", "family": "covalent amorphous films", "design": {"base": "Si", "second": "N", "second_percent": 7, "third": "C", "third_percent": 6, "fourth": "H", "fourth_percent": 22, "packing": 87}, "nominal_atomic_percent": {"C": 6.0, "H": 22.0, "N": 7.0, "Si": 65.0}, "method": "One cell of this glass, which learned potentials quenched from the melt and DFT then relaxed. One cell's values scatter about the glass's. Springs hindered gas molecules from forming while it was hot, and where there is Si they also hinder any O from bonding to C or H. The density is an input. So fast a quench leaves far more dangling bonds than a real film has, and the composition may really crystallise or unmix. VASP then calculated the cells in r²SCAN+rVV10 at one k-point, without spin. A cell counts as relaxed if no force is over 0.15 eV/Å. A learned potential proposes how the ions follow a strain or a field, and directions in which it slides are pinned. That can leave one cell's modulus a fifth too high. The moduli are Voigt's averages, an upper bound. Neighbours are counted within 0.4 Å of the sum of their covalent radii but not across four-membered rings, and their means are over the atoms other than hydrogen. The mean bond length averages each kind of bond's median, and leaves out bonds to hydrogen. The formation energy is from the elements' crystals and molecules, whose runs had their own cutoff and k-meshes, with no correction. The electrons' responses are plain r²SCAN's. The spectrum is of independent electrons on a finer mesh, with the empty bands raised by HSE06's shift. The index is at 633 nm, from ε∞ in a finite field, with that spectrum's dispersion. A defect's absorption can pull a cell's index below √ε∞.", "check_against_measurements": {"summary": "Against measurements on deposited films, at their measured densities, this method's mean error, and its root-mean-square error in a change, were: Young's modulus 15% high and 31% (9 cases, and 4 with no value); index 31% high and 76% (10 cases, and 7 with no value); dielectric constant κ 4% low and 23% (13 cases, and 1 with no value). Over amorphous materials of all sorts, they were 1% high and 2% for 50 bond lengths, and 1% high and 13% for 53 coordination numbers. The index did no better than predicting no change. No formation energy or thermal conductivity was compared.", "properties": {"Young's modulus": {"bar": "missed, with an error in a change of 31%, against a bar of 22% and 143% for predicting no change", "least_change_taken_as_resolved": "37%"}, "dielectric constant κ": {"bar": "missed, with an error in a change of 23%, against a bar of 15% and 40% for predicting no change", "least_change_taken_as_resolved": "27%"}, "mean bond length": {"bar": "missed, with an error in a change of 2.7% among films, against a bar of 2% and 22% for predicting no change", "least_change_taken_as_resolved": "4%"}, "mean coordination number": {"bar": "missed, with an error in a change of 13% (15% among films), against a bar of 10% and 69% for predicting no change", "least_change_taken_as_resolved": "17%"}}, "failed": {"refractive index": "an error in a change of 76%, against a bar of 3.5% and 18% for predicting no change"}}, "caution": "Some of these results are doubtful; see the notes after them.", "atoms_in_the_cell": {"C": 7, "H": 25, "N": 9, "Si": 76}, "density_g_per_cm3": 2.01, "youngs_modulus_gpa": 80.873, "mean_coordination": 3.815, "mean_bond_length_angstrom": 2.252, "formation_energy_ev_per_atom": 0.051, "pressure_gpa": -0.958, "static_dielectric_constant": 13.872, "refractive_index": 3.669, "bulk_modulus_gpa": 48.442, "shear_modulus_gpa": 33.097, "electronic_dielectric_constant": 11.637, "hse06_gap_between_levels_at_gamma_ev": 0.73, "failures": [], "structure_from_the_learned_potential": {"cubic_cell_side_angstrom": 12.51, "positions_angstrom": {"C": [[7.417, 8.068, 9.596], [6.805, 8.272, 2.093], [10.598, 8.638, 7.289], [11.571, 8.051, 6.262], [8.17, 7.891, 2.616], [8.489, 8.618, 3.923], [0.001, 7.009, 6.861]], "H": [[8.36, 7.744, 10.039], [10.98, 7.547, 5.485], [9.905, 9.352, 6.834], [11.132, 9.172, 8.081], [0.625, 4.779, 9.271], [0.647, 6.568, 6.103], [8.581, 9.696, 3.766], [6.647, 8.096, 10.369], [8.16, 6.81, 2.829], [9.417, 8.272, 4.372], [9.998, 7.855, 7.759], [6.009, 6.287, 4.598], [11.949, 6.196, 7.318], [0.644, 7.431, 7.64], [7.681, 8.465, 4.642], [9.362, 6.673, 0.538], [8.639, 6.493, 6.344], [2.168, 8.286, 5.792], [6.616, 7.877, 1.096], [7.119, 7.364, 8.82], [11.203, 8.345, 10.328], [6.714, 9.36, 2.069], [1.654, 9.402, 8.379], [6.011, 7.899, 2.746], [7.529, 9.06, 9.154]], "N": [[0.297, 10.672, 6.498], [11.023, 11.066, 10.821], [9.565, 9.316, 0.166], [11.039, 7.814, 2.159], [1.614, 8.588, 4.998], [1.206, 8.448, 2.214], [11.912, 9.9, 3.887], [11.852, 8.496, 11.102], [11.999, 10.26, 0.975]], "Si": [[5.581, 2.121, 1.856], [8.621, 12.444, 1.593], [8.338, 1.83, 0.246], [6.265, 4.149, 10.473], [2.495, 1.619, 9.265], [8.441, 10.699, 0.029], [10.49, 2.721, 3.396], [3.25, 0.748, 11.285], [1.691, 1.252, 5.986], [9.537, 8.067, 1.363], [3.023, 7.38, 10.512], [7.224, 2.007, 4.999], [5.904, 3.033, 8.427], [3.479, 2.612, 2.62], [9.409, 2.115, 10.745], [4.54, 5.361, 1.363], [5.545, 0.367, 11.069], [10.033, 0.345, 3.423], [1.75, 7.908, 0.631], [0.826, 5.113, 2.434], [1.702, 11.522, 11.307], [4.32, 9.66, 0.647], [12.416, 11.729, 9.833], [3.604, 4.236, 4.421], [10.226, 0.697, 7.062], [11.564, 4.606, 11.774], [2.491, 2.291, 0.407], [5.863, 4.805, 4.746], [1.75, 11.776, 2.82], [11.263, 2.718, 7.788], [6.091, 11.095, 0.029], [8.817, 0.53, 8.997], [2.332, 3.568, 6.326], [0.592, 7.291, 10.962], [3.965, 7.34, 0.256], [2.947, 5.976, 3.069], [11.175, 9.783, 12.045], [6.725, 11.208, 5.736], [6.419, 0.758, 8.906], [10.049, 4.639, 8.578], [1.043, 5.521, 0.149], [2.818, 12.419, 7.644], [9.076, 5.071, 6.485], [0.12, 1.592, 9.397], [8.888, 3.436, 1.825], [12.048, 11.665, 3.811], [6.972, 3.448, 3.151], [2.667, 9.475, 11.552], [0.615, 11.656, 0.845], [6.147, 2.376, 12.125], [12.249, 12.28, 6.058], [0.243, 1.512, 0.699], [0.202, 2.762, 2.686], [12.151, 9.134, 2.345], [8.67, 0.225, 5.349], [5.363, 11.429, 3.871], [1.123, 10.75, 8.028], [3.55, 3.54, 8.4], [11.943, 5.577, 9.719], [2.386, 8.275, 3.491], [5.18, 0.811, 5.232], [3.594, 10.219, 2.887], [7.065, 3.791, 6.495], [5.201, 12.16, 7.259], [3.062, 4.482, 12.217], [11.652, 2.329, 11.36], [8.679, 4.376, 10.506], [4.014, 5.134, 10.153], [10.731, 4.64, 4.784], [0.021, 3.599, 6.049], [0.1, 9.334, 5.389], [10.032, 5.169, 0.9], [6.327, 12.395, 2.006], [1.9, 1.369, 3.673], [11.24, 6.098, 2.722], [9.415, 11.642, 10.671]]}}, "structure_relaxed_by_dft": {"cubic_cell_side_angstrom": 12.51, "positions_angstrom": {"C": [[7.445, 8.196, 9.732], [6.781, 8.289, 2.117], [10.537, 8.649, 7.267], [11.504, 8.045, 6.242], [8.187, 7.947, 2.553], [8.568, 8.692, 3.832], [12.427, 6.996, 6.86]], "H": [[8.376, 7.907, 10.225], [10.913, 7.537, 5.463], [9.829, 9.346, 6.801], [11.083, 9.213, 8.035], [0.697, 4.903, 9.078], [0.561, 6.525, 6.114], [8.58, 9.778, 3.667], [6.632, 8.184, 10.463], [8.224, 6.86, 2.766], [9.552, 8.408, 4.205], [9.951, 7.871, 7.769], [6.056, 6.249, 4.604], [11.838, 6.195, 7.307], [0.556, 7.419, 7.647], [7.829, 8.489, 4.616], [9.243, 6.838, 0.312], [8.483, 6.553, 6.499], [2.022, 8.108, 5.781], [6.537, 7.87, 1.138], [7.221, 7.49, 8.93], [11.14, 8.373, 10.278], [6.669, 9.38, 2.069], [1.608, 9.322, 8.353], [6.034, 7.918, 2.83], [7.542, 9.2, 9.309]], "N": [[0.287, 10.655, 6.473], [11.029, 11.15, 10.803], [9.552, 9.397, 0.093], [11.002, 7.793, 2.015], [1.552, 8.536, 4.989], [1.169, 8.429, 2.191], [11.888, 9.885, 3.855], [11.795, 8.527, 11.05], [12.001, 10.266, 0.941]], "Si": [[5.612, 2.121, 1.856], [8.592, 12.406, 1.678], [8.374, 1.722, 0.246], [6.32, 4.122, 10.512], [2.529, 1.581, 9.246], [8.443, 10.762, 0.031], [10.484, 2.72, 3.492], [3.234, 0.759, 11.312], [1.793, 1.151, 6.064], [9.484, 8.071, 1.214], [2.999, 7.277, 10.589], [7.269, 2.004, 5.006], [5.919, 3.03, 8.458], [3.529, 2.582, 2.68], [9.508, 2.198, 10.8], [4.578, 5.376, 1.452], [5.526, 0.356, 11.068], [10.021, 0.349, 3.489], [1.662, 7.81, 0.625], [0.754, 5.055, 2.56], [1.713, 11.51, 11.289], [4.283, 9.644, 0.652], [12.45, 11.748, 9.792], [3.614, 4.201, 4.472], [10.246, 0.729, 7.055], [11.827, 4.576, 11.738], [2.49, 2.266, 0.483], [5.908, 4.762, 4.701], [1.779, 11.71, 2.794], [11.31, 2.766, 7.655], [6.062, 11.095, 0.034], [8.868, 0.683, 9.019], [2.262, 3.522, 6.35], [0.529, 7.307, 10.924], [3.937, 7.311, 0.323], [2.9, 5.931, 3.133], [11.158, 9.834, 12.002], [6.74, 11.088, 5.769], [6.454, 0.772, 8.927], [10.058, 4.652, 8.63], [1.161, 5.455, 0.301], [2.893, 12.316, 7.682], [9.002, 5.15, 6.552], [0.149, 1.596, 9.311], [9.023, 3.349, 1.761], [12.059, 11.651, 3.793], [7.08, 3.411, 3.121], [2.636, 9.427, 11.534], [0.625, 11.662, 0.835], [6.194, 2.335, 12.124], [12.283, 12.293, 6.049], [0.229, 1.523, 0.816], [0.242, 2.701, 2.983], [12.106, 9.115, 2.301], [8.627, 0.191, 5.404], [5.368, 11.381, 3.892], [1.115, 10.687, 8.006], [3.576, 3.521, 8.411], [11.993, 5.574, 9.66], [2.343, 8.229, 3.491], [5.194, 0.805, 5.209], [3.596, 10.151, 2.921], [7.064, 3.779, 6.517], [5.26, 12.197, 7.25], [3.157, 4.435, 12.314], [11.812, 2.31, 11.352], [8.708, 4.482, 10.66], [4.046, 5.077, 10.212], [10.563, 4.778, 4.741], [12.453, 3.561, 5.704], [0.054, 9.31, 5.37], [9.922, 5.051, 0.493], [6.29, 12.377, 2.025], [2.037, 1.245, 3.741], [11.097, 6.052, 2.514], [9.441, 11.786, 10.707]]}}, "notes_on_the_results": {"known_limit": "A later test found that the cells of amorphous Si₆₅H₂₂N₇C₆ at 2.010 g/cm³ (a packing of 87) have partly unmixed. On average, Si is 89% of the atoms in a cell's richer half and 44% in the other, where a random mix would give about 72% and 58%. The means over the cells may therefore depend on their size, and needn't be a uniform film's. "}, "run_times": ["melt and quenches on learned NEPs in LAMMPS, and an anneal on PET-MAD-S 1.6, 6 runs (117 to 118 atoms): 4,382 to 6,658 s each on 4 vCPUs (AMD EPYC, Intel Xeon).", "r²SCAN+rVV10 relaxation in VASP, 6 runs (117 to 118 atoms): 613 to 1,630 s each on 16 vCPUs (AMD EPYC, Intel Xeon).", "r²SCAN response to a field in VASP, 3 runs (117 to 118 atoms): 2,498 to 3,661 s each on 16 vCPUs (AMD EPYC).", "r²SCAN+rVV10 force constants in VASP, 3 runs (117 to 118 atoms): 713 to 2,418 s each on 16 vCPUs (AMD EPYC, Intel Xeon).", "r²SCAN+rVV10 elastic constants in VASP, 6 runs (117 to 118 atoms): 909 to 3,397 s each on 16 vCPUs (AMD EPYC, Intel Xeon).", "HSE06 levels in VASP, 4 runs (117 to 118 atoms): 124 to 178 s each on 16 vCPUs (AMD EPYC, Intel Xeon).", "r²SCAN optical spectrum in VASP, 4 runs (117 to 118 atoms): 571 to 1,018 s each on 16 vCPUs (AMD EPYC).", "r²SCAN response to a field in VASP, with no result: 3,654 s on 16 vCPUs (Intel Xeon)."]}